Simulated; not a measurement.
{"property": "core-level binding energies and their shifts (XPS)", "surface": "bare Cu(111)", "species": "Sn(OMe)4 (tetramethoxotin), adsorbed whole. Its Sn is bonded to 1 Cu of the surface; 2 of its O are each bonded to 1 Cu of the surface; 1 of its O is bonded to 2 Cu of the surface.", "structure_from": "r²SCAN+rVV10 in our DFT code relaxed it, after a search with a learned potential. It's the lowest structure found in which the adsorbate stays whole, and its reactions, which may lead lower, weren't searched for. In that functional it lies at -2.94 eV from the clean slab and the free adsorbate.", "series": ["Core levels after adsorption of compounds of Sn on bare Cu(111), changing the ligands", "Core levels after adsorption of the compounds M(OMe)4 on bare Cu(111), changing the central atom M", "Core levels after adsorption of Sn(OMe)4 on the metals, nitrides and oxides that meet in selective deposition, changing the surface"], "slab": "The slab was cut from the bulk crystal, with 4 atomic layers. The lowest 2 are held at the bulk's places. Here its cell has 64 Cu, Sn, 4 C, 4 O and 12 H in all, on 0.88 nm², which makes 1.14 of the added species per nm².", "definition": "A binding energy is the energy that takes one electron out of that atom's core shell, with the other electrons relaxed and the nuclei held, as in the main line of an X-ray photoelectron spectrum (XPS). It counts from the Fermi level. For a shift from a gas, the clean face's work function is added. A shift is this line less the other, so that a positive one is a higher binding energy. Its initial-state part is the change in the depth of the shell's Kohn–Sham level without a hole, and its final-state part is the rest, which is negative where the hole is better screened. Satellites, multiplets and vibrations are left out.", "method": "Plane-wave PAW DFT in VASP 6.6.1, in r²SCAN, RPBE and PBEsol, all on that one structure, with a cutoff of 450 eV, real-space projectors, Gaussian smearing of 0.15 eV, a shifted 4×4 mesh, and the Coulomb kernel cut off across the vacuum. The PAW files are Cu, Sn_d, C, O and H. Each energy is the difference of two self-consistent total energies, with and without the hole (ΔSCF). The hole is spherical and has no spin, and the rest of the core is frozen. The runs have no spin. The electron goes to the Fermi level. Our own classical correction, for a charge and its mirror image with the calculated dipole, takes out the repulsion of the hole's periodic images. Charges are Bader's, from critic2, and count the hole's own. They're only a rough guide to a shift, since a hole makes its atom's basin swell, and the border between two atoms of one element moves easily. So a species' gain of Bader electrons overstates what the hole draws from the slab, most of all where its atom is bonded to the surface. A bond here is a distance within about 0.4 Å of the sum of two covalent radii.", "scale": "The calculation gives only differences, so each functional is made to match one measured line of each element, which no shift depends on: Sn 3d5/2 at 484.9 eV from the Fermi level in white tin (as given by the X-Ray Data Booklet); O 1s at 539.9 eV in H2O gas (as given by Ozaki et al., 2016); C 1s at 290.84 eV in CH4 gas (as given by Wang and Chong, 2025); Cu 2p3/2 at 932.7 eV from the Fermi level in copper (as given by the X-Ray Data Booklet).", "known_errors": "Our lab check was on faces of metals, clean and with atoms or small molecules. r²SCAN missed 19 measured shifts of the substrate's own top atoms by 0.07 eV on average, or 20% of their mean size (RPBE by 0.06 eV and PBEsol by 0.06 eV), and by 0.1 at most, and had the right sign in 15 of the 15 of 0.2 eV or more. It missed 34 binding energies by 0.20 eV on average, or 0.05% (RPBE by 0.26 eV and PBEsol by 0.27 eV), and by 0.7 at most. In a change of those from one species or surface to another it missed by 0.29 eV, or 23% of the changes' mean size. That met our own marks. It had no case like this one, with such a species on this sort of substrate, so these values' errors may be larger. The scale of Sn is set in a metallic crystal, and carries over to other materials less well. On such scales r²SCAN's binding energies of gases were off from measurements by -0.1 to +0.1 eV for Sn, -1.2 to -0.3 eV for Ti, -1.1 to -0.3 eV for Cr, +0.3 to +0.4 eV for Fe and +0.2 to +0.9 eV for Co (at most 0.3%), and no other element was tested. A distance between such a line and another element's has that error too, and shifts between like compounds should be surer. On the molecules by which we chose the PAW files, r²SCAN's shifts differed on average from those of all-electron PySCF, whose whole core relaxes, by 0.03 eV for Sn (1%; 5 molecules; 0.17 eV in the final-state part alone), 0.03 eV for O (2%; 8 molecules; 0.05 eV in the final-state part alone), 0.05 eV for C (1%; 10 molecules; 0.03 eV in the final-state part alone) and 0.09 eV for Cu (16%; 3 molecules; 0.10 eV in the final-state part alone). In tests on Al, Cu or Ru, a line moved by 0.02 eV on average and 0.07 at most with the holes twice as far apart, at the same coverage (6 holes, in PBEsol); by 0.01 eV on average and 0.02 at most with a finer k-mesh (6 holes, in PBEsol); by 0.04 eV on average and 0.14 at most with a cutoff of 600 eV and exact projectors (6 holes, in r²SCAN). At the top of a tall species the holes' distance moved one by 0.11 eV. No thicker slab of a metal was tested. No shift of a surface species from a free molecule was checked against measurements, and such a one also has the error of the face's vacuum level. The lines are for this coverage, and include the field of the species in the other cells. In three PBEsol tests outside metals, a quarter of the coverage moved a line by 0.14 to 0.37 eV, or 14 to 27% of the species' change to the vacuum level. A line also depends on its structure: bonds 0.02 Å shorter moved one molecule's Hf 4f by 0.22 eV.", "doubts_on_the_structure": ["It counts as whole, but has 1 Sn–O bond stretched by over 18%, and so has gone part of the way to a reaction."], "substrate": {"about": "Its own lines are of a hole in a supercell of 64 atoms of the bulk crystal, at the slab's calculated lattice. The scales' crystals have lattices of their own, so even a pure metal's line can differ a little from the one that sets its scale.", "binding_energy_eV": {"Cu 2p3/2": {"r²SCAN": 932.8, "RPBE": 932.81, "PBEsol": 932.81}}, "clean_face's_work_function_eV": {"r²SCAN": 4.85, "RPBE": 4.61, "PBEsol": 4.92}, "work_function_with_the_species_in_r²SCAN_eV": 4.22}, "lines": [{"line": "Sn 3d5/2", "atom": "Sn1", "which_is": "Sn in Sn(OMe)4, bonded to 4 O, and to Cu of the surface", "atoms_like_it_with_itself": 1, "bond_lengths_ang": {"O": [1.98, 2.08, 2.16, 2.33], "surface Cu": [2.45]}, "height_over_the_clean_face's_outermost_heavy_atom_ang": 2.2, "binding_energy_eV": {"r²SCAN": 485.48, "RPBE": 485.41, "PBEsol": 485.33}, "shifts": [{"from": "free Sn(OMe)4's Sn bonded to 4 O", "eV": {"r²SCAN": -2.51, "RPBE": -2.58, "PBEsol": -2.39}, "initial-state_part_in_r²SCAN_eV": 0.21, "final-state_part_in_r²SCAN_eV": -2.72}], "in_r²SCAN": {"bader_charge_without_and_with_the_hole_e": [1.71, 1.88], "species'_gain_of_bader_electrons_with_the_hole": 0.77, "correction_for_the_hole's_images_already_included_eV": -0.02}}, {"line": "O 1s", "atom": "O2", "which_is": "O in Sn(OMe)4, bonded to C and Sn, and to 2 Cu of the surface", "atoms_like_it_with_itself": 1, "bond_lengths_ang": {"C": [1.43], "Sn": [2.33], "surface Cu": [2.08, 2.16]}, "height_over_the_clean_face's_outermost_heavy_atom_ang": 1.8, "binding_energy_eV": {"r²SCAN": 530.59, "RPBE": 530.62, "PBEsol": 530.75}, "shifts": [{"from": "free Sn(OMe)4's O bonded to C and Sn", "eV": {"r²SCAN": -1.94, "RPBE": -2.03, "PBEsol": -1.81}, "initial-state_part_in_r²SCAN_eV": 0.85, "final-state_part_in_r²SCAN_eV": -2.79}], "in_r²SCAN": {"bader_charge_without_and_with_the_hole_e": [-1.17, -0.75], "species'_gain_of_bader_electrons_with_the_hole": 0.58, "correction_for_the_hole's_images_already_included_eV": -0.02}}, {"line": "C 1s", "atom": "C3", "which_is": "C in Sn(OMe)4, bonded to 3 H and O", "atoms_like_it_with_itself": 4, "bond_lengths_ang": {"H": [1.09, 1.1, 1.1], "O": [1.42]}, "height_over_the_clean_face's_outermost_heavy_atom_ang": 4.9, "doubt": "With a hole in every cell the work function is under 2 eV, so the species probably draws too many electrons. In one such test, putting the holes twice as far apart cut those by 30%, and the line by 0.11 eV. The hole draws much of an electron from the slab, although it lies over 4 Å above the surface. That state may be weak in a spectrum, whose main line would then lie higher.", "binding_energy_eV": {"r²SCAN": 286.29, "RPBE": 286.35, "PBEsol": 286.21}, "shifts": [{"from": "free Sn(OMe)4's C bonded to 3 H and O", "eV": {"r²SCAN": -0.94, "RPBE": -1.0, "PBEsol": -0.89}, "initial-state_part_in_r²SCAN_eV": 0.5, "final-state_part_in_r²SCAN_eV": -1.44}], "in_r²SCAN": {"bader_charge_without_and_with_the_hole_e": [0.52, -0.6], "species'_gain_of_bader_electrons_with_the_hole": 0.64, "range_of_the_like_atoms'_initial-state_shifts_from_this_one_eV": [-0.09, 0.1], "correction_for_the_hole's_images_already_included_eV": -0.34}}, {"line": "O 1s", "atom": "O4", "which_is": "O in Sn(OMe)4, bonded to C and Sn, and to Cu of the surface", "atoms_like_it_with_itself": 2, "bond_lengths_ang": {"C": [1.42], "Sn": [2.16], "surface Cu": [2.02]}, "height_over_the_clean_face's_outermost_heavy_atom_ang": 2.1, "binding_energy_eV": {"r²SCAN": 530.44, "RPBE": 530.47, "PBEsol": 530.58}, "shifts": [{"from": "free Sn(OMe)4's O bonded to C and Sn", "eV": {"r²SCAN": -2.09, "RPBE": -2.19, "PBEsol": -1.98}, "initial-state_part_in_r²SCAN_eV": 0.47, "final-state_part_in_r²SCAN_eV": -2.56}], "in_r²SCAN": {"bader_charge_without_and_with_the_hole_e": [-1.18, -0.74], "species'_gain_of_bader_electrons_with_the_hole": 0.58, "range_of_the_like_atoms'_initial-state_shifts_from_this_one_eV": [0.0, 0.21], "correction_for_the_hole's_images_already_included_eV": -0.03}}, {"line": "O 1s", "atom": "O5", "which_is": "O in Sn(OMe)4, bonded to C and Sn", "atoms_like_it_with_itself": 1, "bond_lengths_ang": {"C": [1.42], "Sn": [1.98]}, "height_over_the_clean_face's_outermost_heavy_atom_ang": 4.2, "doubt": "The hole draws much of an electron from the slab, although it lies over 4 Å above the surface. That state may be weak in a spectrum, whose main line would then lie higher.", "binding_energy_eV": {"r²SCAN": 530.77, "RPBE": 530.77, "PBEsol": 530.85}, "shifts": [{"from": "free Sn(OMe)4's O bonded to C and Sn", "eV": {"r²SCAN": -1.76, "RPBE": -1.88, "PBEsol": -1.71}, "initial-state_part_in_r²SCAN_eV": 0.21, "final-state_part_in_r²SCAN_eV": -1.97}], "in_r²SCAN": {"bader_charge_without_and_with_the_hole_e": [-1.17, -0.71], "species'_gain_of_bader_electrons_with_the_hole": 0.68, "correction_for_the_hole's_images_already_included_eV": -0.18}}, {"line": "Cu 2p3/2", "atom": "Cu6", "which_is": "surface Cu bonded to 9 Cu, and to O of the species", "atoms_like_it_with_itself": 4, "bond_lengths_ang": {"Cu": "2.49 to 2.67", "species O": [2.08]}, "height_over_the_clean_face's_outermost_heavy_atom_ang": 0.1, "binding_energy_eV": {"r²SCAN": 932.4, "RPBE": 932.41, "PBEsol": 932.41}, "shifts": [{"from": "the substrate's own line", "eV": {"r²SCAN": -0.4, "RPBE": -0.4, "PBEsol": -0.4}, "initial-state_part_in_r²SCAN_eV": -0.45, "final-state_part_in_r²SCAN_eV": 0.05}], "in_r²SCAN": {"bader_charge_without_and_with_the_hole_e": [0.19, 0.69], "range_of_the_like_atoms'_initial-state_shifts_from_this_one_eV": [-0.05, 0.1], "correction_for_the_hole's_images_already_included_eV": 0.0}}, {"line": "Cu 2p3/2", "atom": "Cu7", "which_is": "surface Cu bonded to 9 Cu, and to Sn of the species", "atoms_like_it_with_itself": 1, "bond_lengths_ang": {"Cu": "2.37 to 2.67", "species Sn": [2.45]}, "height_over_the_clean_face's_outermost_heavy_atom_ang": -0.2, "binding_energy_eV": {"r²SCAN": 933.08, "RPBE": 933.07, "PBEsol": 933.06}, "shifts": [{"from": "the substrate's own line", "eV": {"r²SCAN": 0.27, "RPBE": 0.26, "PBEsol": 0.25}, "initial-state_part_in_r²SCAN_eV": 0.23, "final-state_part_in_r²SCAN_eV": 0.04}], "in_r²SCAN": {"bader_charge_without_and_with_the_hole_e": [-0.14, 0.36], "correction_for_the_hole's_images_already_included_eV": 0.0}}], "agreement_of_the_functionals": {"shifts_whose_sign_they_agree_on": 7, "shifts_whose_sign_they_disagree_on": 0, "their_mean_span": "0.13 eV, or 9% of the shifts' mean size"}, "clean_face's_top_atoms'_binding_energies_in_r²SCAN_eV": ["Cu bonded to 9 Cu, 0.0 Å deep: 932.48", "Cu bonded to 12 Cu, 2.0 Å deep: 932.77"], "structure": {"about": "In Å, with z along the outward normal. The atoms with lines are numbered, and the rest of the species and the slab's nearest atoms follow.", "cell_ang": [[10.07, 0.0, 0.0], [-5.035, 8.721, 0.0], [0.0, 0.0, 23.0]], "atoms": ["Sn1 0.00 0.00 0.00", "O2 0.22 -2.28 -0.45", "C3 1.16 0.52 2.65", "O4 -0.60 2.07 -0.15", "O5 0.13 -0.18 1.97", "Cu6 -0.94 -2.40 -2.18", "Cu7 0.40 -0.09 -2.42", "C 0.24 -3.29 0.56", "H 0.85 -2.95 1.40", "H 0.66 -4.22 0.17", "H -0.77 -3.50 0.92", "H 0.95 0.47 3.72", "H 1.22 1.57 2.36", "H 2.15 0.07 2.48", "C -1.52 2.66 0.76", "H -2.51 2.20 0.67", "H -1.17 2.54 1.79", "H -1.60 3.74 0.55", "C -2.77 -1.24 0.69", "O -2.05 -0.33 -0.13", "H -2.38 -1.23 1.71", "H -2.71 -2.27 0.29", "H -3.83 -0.95 0.70", "Cu -0.96 2.09 -2.13", "Cu -2.25 -0.19 -2.14", "Cu 1.57 -2.34 -2.13", "Cu 1.60 0.57 -4.34", "Cu -0.97 0.57 -4.25", "Cu 0.31 -1.63 -4.28", "Cu 2.84 -0.15 -2.23", "Cu 1.61 2.04 -2.25", "Cu -2.22 -4.53 -2.27", "Cu 0.30 -4.58 -2.29", "Cu -0.95 -3.79 -4.27", "Cu -2.18 -1.62 -4.22", "Cu -3.49 -2.37 -2.27", "Cu 2.81 -4.50 -2.27", "Cu 1.55 -6.71 -2.27", "Cu -4.72 -4.50 -2.25", "Cu 5.32 -0.18 -2.26", "Cu 0.31 2.72 -4.25", "Cu 2.80 -1.63 -4.24", "Cu 1.57 -3.79 -4.27", "Cu -3.46 -3.81 -4.29"]}, "run_times": ["the ground state of a slab in VASP, in PBEsol and then RPBE and then r²SCAN (85 atoms): 1,742 s on 16 vCPUs (AMD EPYC).", "a core hole of a slab in VASP, in PBEsol and then RPBE and then r²SCAN, 7 runs (85 atoms): 1,865 to 3,770 s each on 16 vCPUs (AMD EPYC, Intel Xeon)."]}